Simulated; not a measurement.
{"formula": "Zn3AsIBr2", "space_group": "Pm", "property": "spin–orbit splittings at the band edges", "method": {"name": "r²SCAN with spin–orbit coupling", "program": "dft", "known_error": "In our tests on 11 semiconductors with no atom heavier than tellurium, r²SCAN's split-off energies were typically 5% under the measured ones (in Carrier and Wei, arXiv:cond-mat/0403409), while its gaps are usually too narrow, and its spin splittings have had only one test against measurement (Sakano et al., arXiv:1205.3005)."}, "notes": ["The bands, and so the gap, were made self-consistent with spin–orbit coupling, with no atom moved.", "The remaining notes are on the crystal's structure and ground state.", "The gap in r²SCAN+rVV10 is typically 20 to 30% too narrow, by our tests."], "structure": {"cell": {"a": 6.635, "b": 4.129, "c": 7.236, "beta": 90.05}, "sites": [["Zn", "1a", 0, 0, 0], ["Zn", "1a", 0.4872, 0, 0.7344], ["Zn", "1b", 0.0276, 0.5, 0.5764], ["As", "1a", 0.134, 0, 0.6991], ["I", "1b", 0.1361, 0.5, 0.2074], ["Br", "1a", 0.6354, 0, 0.0416], ["Br", "1b", 0.6375, 0.5, 0.5654]], "relaxed_in": "r²SCAN+rVV10", "starting_structure": "a calculated one, made by putting other elements into a structure from the Materials Project or the Crystallography Open Database and relaxing it with the learned potential PET-OMat"}, "values": {"r²SCAN_gap_without_the_coupling_eV": 1.9, "r²SCAN_gap_with_the_coupling_eV": 1.86, "valence_top_at": "Γ", "conduction_bottom_at": "Γ", "valence_spin_splitting_meV": 5, "valence_spin_splitting_coefficient_α_eV_Å": 0.34, "conduction_spin_splitting_meV": 0, "conduction_spin_splitting_coefficient_α_eV_Å": 0.16}, "ground_state": {"method": "r²SCAN+rVV10", "program": "dft", "energy_above_hull_meV_per_atom": 2, "magnetic_order": "none"}, "notes_on_the_results": {"notes": ["Without the coupling, neither edge is a threefold level that lies clear of the other bands, so no split-off energy is given.", "Spins at the valence edge: the band's two branches lie 5.4 meV apart. The edge lies 0.008 Å⁻¹ from Γ, where time reversal makes them meet, and under 1 meV higher than the band there. Near Γ they part by 2αk, with a linear coefficient α of 0.34 eV Å along [0 1 0] and next to nothing across it. The spins keep mostly to one axis, roughly along [3 0 −1]. Their component along it makes up 99% of their squared length, with each direction of k weighted by its splitting squared. Rashba's pattern makes up 56% of the spins' squared length, with the same weights.", "Spins at the conduction edge: the band's two branches lie within 1 meV of each other. Near Γ they part by 2αk, with a linear coefficient α of 0.16 eV Å roughly along [1 0 −3], 0.11 along [0 1 0], and next to nothing at right angles to both. The spins circle round the point at right angles to k, in Rashba's pattern. Their component along any one axis makes up at most 68% of their squared length, with each direction of k weighted by its splitting squared. Rashba's pattern makes up 90% of the spins' squared length, with the same weights."]}, "run_times": {"this_property": ["r²SCAN single point, 2 runs (7 atoms): 6 s (48 k-points) and 12 s (192 k-points) on 4 vCPUs (AMD EPYC).", "r²SCAN single point with band energies, 2 runs (7 atoms, 48 k-points): 12 s (bands at 100 k-points) and 12 s (bands at 5 k-points) on 4 vCPUs.", "r²SCAN+SOC single point with band energies (7 atoms, 48 k-points, with a search for the band edges over many further k-points): 30 s on 16 vCPUs (Intel Xeon).", "Together these used 11 vCPU-minutes."]}}